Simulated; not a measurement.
{"formula": "YAsS", "space_group": "I4/mmm", "property": "optical response and colour of a metal", "method": {"name": "r²SCAN", "program": "dft", "known_error": "In our tests on 21 metals, its reflectance near 633 nm missed the measured one by 4 percentage points in the median, but by 19 to 28 in copper, TiN and AuAl₂, and in an earlier test by 38 in VN."}, "notes": ["The spectrum is that of independent particles, without local fields or spin–orbit coupling. The free electrons' damping isn't calculated, but taken as 0.1 eV. The transitions between bands are smeared by 0.1 eV, and their lifetimes, which would smooth peaks and dips, are left out.", "The lowest plasmon is taken as the first energy at which ε₁ rises through zero with an ε₂ under 2, or under 5 if that zero is sharp. The strongest peak of energy loss can lie far higher. Over 8 eV ε₁ often grazes zero, so the plasmon can be many eV wide, and another zero could have counted. Its energy hasn't been tested against measurement."], "structure": {"cell": {"a": 3.82, "c": 17.083}, "sites": [["Y", "4e", 0, 0, 0.1461], ["As", "4c", 0, 0.5, 0], ["S", "4e", 0, 0, 0.3127]], "relaxed_in": "r²SCAN", "starting_structure": "a calculated one from the Alexandria database"}, "values": {"unscreened_plasma_energy_of_free_electrons_eV": 5.69, "least_unscreened_plasma_energy_over_polarisations_eV": 0.29, "polarisation_of_plasmon_and_onset": "across c", "lowest_plasmon_eV": 18.01, "interband_onset_eV": null, "reflectance_percent": {"450 nm": 26, "550 nm": 41, "633 nm": 58, "650 nm": 60}, "permittivity_at_633_nm": {"ε1": -1.7, "ε2": 3.8}, "dip_in_reflectance": {"wavelength_nm": 480, "reflectance_percent": 22}, "interband_ε2": {"0.5 eV": 0.29, "0.75 eV": 0.51, "1 eV": 4.4, "1.25 eV": 12, "1.5 eV": 6.0, "2 eV": 3.3, "3 eV": 6.1, "5 eV": 9.5}, "plasmonic_quality_−ε1/ε2_at_633_nm": 0.46, "colour_CIELAB": {"L*": 71, "a*": 13, "b*": 22, "C*": 26}, "sunlight_absorbed_by_an_opaque_piece_percent": 45, "daylight_through_a_10_nm_film_percent": 59, "width_of_hyperbolic_range_eV": 1.9, "absorption_of_a_small_sphere_in_water_um2_per_um3": {"400 to 700 nm": 24, "700 to 1350 nm": 3.8}, "mean_interband_ε2_from_800_to_2500_nm": 5.3}, "ground_state": {"method": "r²SCAN", "program": "dft", "energy_above_hull_meV_per_atom": null, "magnetic_order": "none"}, "notes_on_the_results": {"notes": ["A reflectance is a flat surface's at normal incidence, and the colour is that of its mirror reflection in daylight. They and ε are means over polarisations. The film is free-standing, and the sunlight is AM1.5G. The sphere is far smaller than the wavelength, and a value for a range is a mean over photon energy. The dip is the lowest clear local minimum from 390 to 750 nm, and its place is only rough.", "The crystal is so anisotropic that the film is calculated from the whole tensor of ε, and not from its mean. The film's value is the daylight that passes through flat grains which are much wider than the wavelength, averaged over all their orientations, for unpolarised light that falls face on. A single crystal 10 nm thick would pass 53 to 68%, depending on its orientation. A film whose grains are far smaller than its thickness would pass 59%, by Bruggeman's effective medium. We haven't tested either model of the grains against a measured film, and grains of a size between them can give a value outside both.", "The free electrons' plasma energy is 5.69 eV (7.0 across c and 0.3 along c). The plasmon is given for light polarised across c, where the crystal conducts best. That polarisation's ε₁ first rises through zero at 2.44 eV, but with an ε₂ of 3.2 that is too damped to count as a plasmon. With such a loss a zero counts only if its width is under a fifth of its energy, and this one's width is 0.50 eV. The lowest zero that is sharp, or has little loss, is the plasmon at 18.01 eV.", "Up to 8 eV, the mean ε₂ of the transitions between bands has local peaks of 13 at 1.2 eV and 12 at 4.7 eV. For light polarised across c, the ε₂ of the transitions between bands is already over 1 at 0.3 eV, the lowest energy that is looked at, so no onset is given. But it falls under 1 higher up. Counting only energies below 5 eV, it stays there longest from 0.41 eV, and that stretch ends at 0.80 eV. A clear window, in which it stays under 1 just above the plasmon, is looked for only where the plasmon lies under 5 eV.", "At 633 nm, by axis, ε is −7.1 + 3.9i across c and 9.0 + 3.7i along c. Depending on the polarisation, it reflects 73% across c and 27% along c, a contrast of 46 points.", "Between 0.5 and 5 eV, a small sphere of it in water absorbs with its most prominent peak at 2.20 eV, where its cross-section for each volume is 50 μm² per μm³ and ε is −3.3 + 3.2i for the polarisation that absorbs most. The sphere's plasmon needs ε₁ near −3.5 and a small ε₂.", "From 0.3 eV, the lowest energy that is looked at, to 2.20 eV the crystal is hyperbolic: ε₁ is negative for one polarisation and positive for another, and in both larger in size than ε₂. The loss matters least at 0.74 eV, where ε is −78 + 12i across c and 13 + 0.20i along c. Its upper end is set by the negative ε₁, and just beyond it ε is −3.1 + 3.2i across c."]}, "run_times": {"this_property": ["r²SCAN single point with independent-particle optics (6 atoms, 512 k-points, 79 bands, k·p interpolation between the k-points): 31 s on 4 vCPUs (AMD EPYC)."]}}